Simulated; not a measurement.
{"formula": "RuIr", "space_group": "P-6m2", "property": "Mössbauer parameters", "of": {"nucleus": "193Ir"}, "method": {"name": "r²SCAN", "program": "dft", "known_error": "These runs use's own PAW data, which differ from the ground state's."}, "notes": ["Spin–orbit coupling is left out, which can move the gradients at and beside Ir. In our tests it moved some heavy elements' by next to nothing, and Bi's in Bi₂Se₃ by over half."], "structure": {"cell": {"a": 2.721, "c": 4.322}, "sites": [["Ru", "1a", 0, 0, 0], ["Ir", "1d", "1/3", "2/3", 0.5]], "relaxed_in": "r²SCAN", "starting_structure": "a calculated one from the Materials Project"}, "values": {"sites": {"Ir": {"isomer_shift_mm_per_s": 0.56, "quadrupole_splitting_mm_per_s": -0.19, "Vzz_1e21_V_per_m2": -1.25, "asymmetry": 0, "Vzz_axis": "along c"}}}, "ground_state": {"method": "r²SCAN", "program": "dft", "energy_above_hull_meV_per_atom": 21, "magnetic_order": "none"}, "notes_on_the_results": {"notes": ["The parameters are for atoms at rest. Velocities are for the γ ray of 73 keV. The splitting has the sign of eQVzz, for the ground level's tabulated quadrupole moment Q of +751 mb (Stone, IAEA, INDC(NDS)-0833, 2021).", "By Löwdin's projections in the DFT code, Ir's d orbitals hold 7.81 electrons, and dxy + dx²−y² − (dxz + dyz)/2 − dz² is +0.03, with z along the axis of Vzz. These counts move charge from anions to cations, so they compare only between sites with like neighbours, and to about 0.03 electron. A positive imbalance makes Vzz more positive, but uneven p orbitals, which aren't counted, often outweigh it.", "The isomer shift is against Ir metal, from the density at the nucleus by a straight line that is fitted to the measured shifts of 7 sites. So few sites make the known error itself unsure, and five of them are complex ions, which we calculated in salts of our own choice.", "The remaining notes are on the crystal's structure and ground state.", "The crystal lies 21 meV per atom above another structure of this formula, one from our own calculations in space group Pmma."]}, "run_times": {"this_property": ["r²SCAN single point with electric field gradients (2 atoms, 43,706 k-points): 40 s on 4 vCPUs (Intel Xeon).", "r²SCAN single point with electric field gradients on a coarser k-mesh as a check (2 atoms, 17,100 k-points): 22 s on 4 vCPUs (Intel Xeon).", "r²SCAN single point (2 atoms, 8,640 k-points): 9 s on 4 vCPUs (Intel Xeon).", "Together these used 4.7 vCPU-minutes."]}}